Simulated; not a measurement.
{"formula": "PdSi0.25Sn0.75", "space_group": "Pnma", "property": "random alloy", "of": {"alloy": "PdSi1-xSnx", "x": 0.75}, "method": {"name": "r²SCAN on a special quasirandom cell of 64 atoms, at 0 K and without the entropy of mixing", "program": "The DFT code, and icet 4.0 for the arrangement", "known_error": "We have no test on such alloys, and in our tests on eight alloys of two metals, the mixing energy missed the measured or fitted one by 17 meV per atom on average, and by 48 in Cu–Au."}, "notes": ["Neither end member was found to have moments, and the cell was calculated without spin.", "The distances are means over each shared site's 6 nearest atoms.", "The formation energy is relative to fcc Pd (ferromagnetic in r²SCAN, unlike the real metal; the moments lower that metal by about 10 meV per Pd atom), grey Sn and diamond Si.", "r²SCAN puts grey tin, the reference for Sn, about 0.1 eV per atom too far below white tin, the metal (against the real difference in Mehl et al., arXiv:2010.07168). So a metal's formation energy can be about 0.1 eV too high for each Sn atom, as our fit to measured intermetallics also finds, with a wide scatter. That changes its energy above the hull only where elemental Sn is a competing phase."], "structure": {"cell": {"a": 6.072, "b": 3.762, "c": 6.432}, "sites": [["Pd", "4c", 0.0046, 0.25, 0.1926], [{"Si": 0.25, "Sn": 0.75}, "4c", 0.1927, 0.25, 0.5852]], "relaxed_in": "r²SCAN", "starting_structure": "one between the relaxed PdSi and PdSn, both begun in the structure of PdSi, which is a measured one from the Crystallography Open Database"}, "values": {"mixing_energy_meV_per_atom": 35.6, "interaction_parameter_eV_per_shared_site": 0.38, "formation_energy_eV_per_atom": -0.471, "density_g_per_cm3": 9.15, "volume_Å3_per_atom": 18.37, "volume_above_vegards_law_percent": 0.8, "mean_nearest_neighbour_distances_Å": {"Pd–Si": 2.56, "Pd–Sn": 2.73}}, "ground_state": {"method": "r²SCAN", "program": "dft", "energy_above_hull_meV_per_atom": 38}, "notes_on_the_results": {"notes": ["The mixing energy takes the end members on their usual meshes, and would be 35.4 meV per atom with them on the cell's own k-points. In our tests on small cells of metals, the k-points left errors of up to 4 meV per atom in the mixing energy.", "The structure is the supercell's average, in PdSi's symmetry, and the atoms lie up to 0.32 Å from its sites. A learned potential took the relaxation's first steps, and DFT finished it.", "The PdSn₂ on the hull lies 7 meV per atom below a measured form, which is in space group I4_1/acd (COD 1536200)."]}, "run_times": {"this_property": ["r²SCAN single point, 5 runs (8 atoms): from 6 s (280 k-points, light settings) to 14 s (90 k-points, spin-polarised) on 4 vCPUs, summing to 52 s.", "r²SCAN relaxation (8 atoms, 320 k-points, 6 steps): 20 s on 4 vCPUs (Intel Xeon Platinum 8488C).", "r²SCAN single point with band energies (8 atoms, 400 k-points, bands at 315 k-points): 14 s on 4 vCPUs (Intel Xeon 6975P-C).", "The learned potential PET-MAD, first guess at the structure, which DFT may not use (8 atoms): 12 s on 4 vCPUs (AMD EPYC).", "r²SCAN single point, 7 runs (8 atoms): from 8 s (60 k-points, spin-polarised) to 58 s (768 k-points) on 4 vCPUs (AMD EPYC), summing to 2.7 min.", "r²SCAN single point (64 atoms, 96 k-points): 4.6 min on 16 vCPUs (AMD EPYC).", "r²SCAN relaxation, 2 runs (6 steps): 10 s (8 atoms, 240 k-points) and 5.5 min (64 atoms, 48 k-points) on 16 vCPUs (AMD EPYC).", "r²SCAN single point with band energies (8 atoms, 300 k-points, bands at 256 k-points): 9 s on 16 vCPUs (AMD EPYC).", "The learned potential PET-MAD, relaxations of the shaken end members, with the choice of their supercell (64 atoms): 54 s on 4 vCPUs (AMD EPYC).", "icet and the learned potential PET-MAD, search for a special quasirandom structure, and its relaxation to start DFT from (64 atoms): 97 s on 4 vCPUs (AMD EPYC).", "Together these used 3.2 vCPU-hours.", "Its runs, timed or not, include those on its pure end members."]}}